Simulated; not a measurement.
{"formula": "Sc4ZrIr5", "space_group": "P4/mmm", "property": "Mössbauer parameters", "of": {"nucleus": "193Ir"}, "method": {"name": "r²SCAN", "program": "dft", "known_error": "These runs use's own PAW data, which differ from the ground state's."}, "notes": ["Spin–orbit coupling is left out, which can move the gradients at and beside Ir. In our tests it moved some heavy elements' by next to nothing, and Bi's in Bi₂Se₃ by over half."], "values": {"sites": {"Ir1": {"isomer_shift_mm_per_s": 1.23, "quadrupole_splitting_mm_per_s": 1.84, "Vzz_1e21_V_per_m2": 11.9, "asymmetry": 0, "Vzz_axis": "along c"}, "Ir2": {"isomer_shift_mm_per_s": 1.26, "quadrupole_splitting_mm_per_s": 0.94, "Vzz_1e21_V_per_m2": 6.11, "asymmetry": 0, "Vzz_axis": "along c"}, "Ir3": {"isomer_shift_mm_per_s": 1.24, "quadrupole_splitting_mm_per_s": 1.83, "Vzz_1e21_V_per_m2": 11.9, "asymmetry": 0, "Vzz_axis": "along c"}}, "mean_isomer_shift_mm_per_s": 1.24}, "structure": {"cell": {"a": 3.16, "c": 16.875}, "sites": [["Sc", "2g", 0, 0, 0.206], ["Sc", "2g", 0, 0, 0.4021], ["Zr", "1a", 0, 0, 0], ["Ir", "1d", 0.5, 0.5, 0.5], ["Ir", "2h", 0.5, 0.5, 0.1031], ["Ir", "2h", 0.5, 0.5, 0.3031]], "relaxed_in": "r²SCAN", "starting_structure": "a calculated one from the Alexandria database"}, "ground_state": {"method": "r²SCAN", "program": "dft", "energy_above_hull_meV_per_atom": 22, "magnetic_order": "none"}, "notes_on_the_results": {"notes": ["The parameters are for atoms at rest. Velocities are for the γ ray of 73 keV. The splitting has the sign of eQVzz, for the ground level's tabulated quadrupole moment Q of +751 mb (Stone, IAEA, INDC(NDS)-0833, 2021). A site's number counts its element's sites in the structure's order.", "By Löwdin's projections in the DFT code, Ir1's d orbitals hold 8.13 electrons, and dxy + dx²−y² − (dxz + dyz)/2 − dz² is −0.06, with z along the axis of Vzz; Ir2's d orbitals hold 8.08 electrons, and dxy + dx²−y² − (dxz + dyz)/2 − dz² is −0.10, with z along the axis of Vzz; Ir3's d orbitals hold 8.12 electrons, and dxy + dx²−y² − (dxz + dyz)/2 − dz² is −0.07, with z along the axis of Vzz. These counts move charge from anions to cations, so they compare only between sites with like neighbours, and to about 0.03 electron. A positive imbalance makes Vzz more positive, but uneven p orbitals, which aren't counted, often outweigh it.", "The isomer shift is against Ir metal, from the density at the nucleus by a straight line that is fitted to the measured shifts of 7 sites. So few sites make the known error itself unsure, and five of them are complex ions, which we calculated in salts of our own choice."]}, "run_times": {"this_property": ["r²SCAN single point with electric field gradients (10 atoms, 2,352 k-points): 62 s on 4 vCPUs (Intel Xeon).", "r²SCAN single point with electric field gradients on a coarser k-mesh as a check (10 atoms, 1,176 k-points): 79 s on 4 vCPUs (Intel Xeon).", "r²SCAN single point (10 atoms, 484 k-points): 23 s on 4 vCPUs (AMD EPYC).", "Together these used 11 vCPU-minutes."]}}